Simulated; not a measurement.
{"formula": "MgI2", "space_group": "P-3m1", "property": "Seebeck coefficient against doping and temperature", "of": {"carriers": "holes"}, "method": {"name": "Boltzmann equation at a constant relaxation time, on r²SCAN's bands with spin–orbit coupling and without rVV10", "program": "Our DFT code and BoltzTraP2 26.3.1", "known_error": "In our only tests with gaps over 1 eV in r²SCAN, on three oxides and TiCoSb, whose gaps reach 2.2 eV, it fell short of all 14 measured coefficients, typically by a third."}, "notes": ["BoltzTraP2 interpolated the bands from 373 k-points that symmetry leaves distinct, and misses further points near the edges by about 1 meV.", "Each mass is that of one parabolic band with as many holes and the same conductivity or Seebeck coefficient.", "The values without an axis are for grains of all orientations side by side.", "While one sign of carrier conducts, the coefficient depends on how the relaxation time changes with energy, and not on its length. The second set of values has scattering in proportion to the density of states, which in doped crystals missed measurements by more, nearly always falling short, and sometimes had the wrong sign.", "The highest power factor is sought among the dopings of 10¹⁷ to 10²¹ per cm³ that give the coefficient the carriers' own sign, and leave the Fermi level within 0.5 eV of the gap.", "Doping only moves the Fermi level in the static crystal's bands, which is crude at 10²¹ per cm³. Phonon drag and polarons are left out, and whether the crystal can be so doped or so heated isn't calculated.", "The remaining notes are on the crystal's structure and ground state.", "The gap of a halide in r²SCAN+rVV10 is typically 25 to 35% too narrow, by our tests.", "With spin–orbit coupling a gap in r²SCAN+rVV10 is usually too narrow, so it needn't be nearer the real one than the gap without."], "values": {"net_doping_per_cm3": [1e+18, 1e+19, 1e+20, 1e+21], "seebeck_coefficient_microvolt_per_K": {"300 K": [561, 366, 190, 64], "600 K": [672, 475, 282, 113], "900 K": [728, 530, 334, 152]}, "seebeck_coefficient_with_scattering_by_density_of_states_microvolt_per_K": {"300 K": [474, 280, 121, 40], "600 K": [598, 401, 215, 74], "900 K": [662, 464, 271, 102]}, "seebeck_coefficient_by_axis_microvolt_per_K": {"a": {"300 K": [606, 410, 225, 71], "600 K": [701, 503, 307, 123], "900 K": [749, 551, 353, 164]}, "c": {"300 K": [533, 337, 161, 51], "600 K": [640, 442, 251, 94], "900 K": [697, 499, 304, 128]}}, "conductivity_over_relaxation_time_1e18_per_ohm_m_s": {"300 K": [0.022, 0.22, 2.1, 19], "600 K": [0.02, 0.2, 1.9, 18], "900 K": [0.018, 0.18, 1.8, 17]}, "conductivity_over_relaxation_time_by_axis_1e18_per_ohm_m_s": {"a": {"300 K": [0.013, 0.13, 1.4, 18], "600 K": [0.016, 0.16, 1.6, 17], "900 K": [0.016, 0.16, 1.6, 16]}, "c": {"300 K": [0.04, 0.39, 3.3, 20], "600 K": [0.028, 0.27, 2.6, 19], "900 K": [0.022, 0.22, 2.1, 17]}}, "fermi_level_below_the_valence_band_top_eV": {"300 K": [-0.1, -0.04, 0.03, 0.18], "600 K": [-0.27, -0.15, -0.02, 0.16], "900 K": [-0.46, -0.28, -0.09, 0.14]}, "conductivity_mass_in_electron_masses": {"300 K": [1.3, 1.3, 1.4, 1.5], "600 K": [1.4, 1.4, 1.5, 1.6], "900 K": [1.6, 1.6, 1.6, 1.7]}, "seebeck_mass_in_electron_masses": {"300 K": [1.7, 1.7, 1.9, 2.2], "600 K": [2.0, 2.0, 2.0, 2.1], "900 K": [2.1, 2.1, 2.1, 2.1]}, "highest_power_factor_over_relaxation_time_1e10_W_per_m_K2_s": {"300 K": 9.1, "600 K": 24, "900 K": 38}, "doping_at_that_power_factor_per_cm3": {"300 K": 4e+20, "600 K": 6e+20, "900 K": 1e+21}, "seebeck_coefficient_at_that_power_factor_microvolt_per_K": {"300 K": 111, "600 K": 146, "900 K": 154}, "gap_of_these_bands_eV": 3.79}, "structure": {"cell": {"a": 4.154, "c": 6.881}, "sites": [["Mg", "1a", 0, 0, 0], ["I", "2d", "1/3", "2/3", 0.2425]], "relaxed_in": "r²SCAN+rVV10", "starting_structure": "a measured one from the Crystallography Open Database"}, "ground_state": {"method": "r²SCAN+rVV10", "program": "our DFT code", "energy_above_hull_meV_per_atom": 0, "magnetic_order": "none"}, "repeats": [{"of": "Boltzmann transport at a constant relaxation time", "report": ["It rests on VASP's bands in r²SCAN, with spin–orbit coupling. Only the bands were repeated. Any amount by which they were moved apart is set by the first code's gaps, and is unchecked. The interpolation, the sums and what is assumed of the scattering are the same for both codes.", "The bands then have a gap of 3.76 eV.", "At the same dopings, the Seebeck coefficients in μV/K are 559, 364, 189 and 64 at 300 K; 672, 474, 281 and 113 at 600 K; 728, 530, 334 and 152 at 900 K.", "The doped conductivities over the relaxation time, in 10¹⁸/(Ω m s), are 0.022, 0.22, 2.1 and 19 at 300 K; 0.02, 0.2, 1.9 and 18 at 600 K; 0.018, 0.18, 1.8 and 17 at 900 K."], "run_times": {"this_calculation": ["BoltzTraP2, band interpolation and Boltzmann transport (3 atoms, 6 bands, 373 irreducible k-points): 10 s on 4 vCPUs (AMD EPYC).", "BoltzTraP2, band interpolation and search for valleys (3 atoms, 6 bands, 373 irreducible k-points): 5 s on 4 vCPUs (AMD EPYC)."]}}], "notes_on_the_results": {"notes": ["The bands have a gap of 3.79 eV, against a gap of 4.12 eV without spin–orbit coupling.", "Within 0.3 eV of their top, the valence bands have maxima at Γ (one valley) and at Γ (one valley, 0.06 eV lower)."]}, "run_times": {"this_property": ["Our DFT code, r²SCAN single point, 2 runs (3 atoms): 6 s (144 k-points) and 7 s (450 k-points) on 4 vCPUs (AMD EPYC).", "Our DFT code, r²SCAN single point with band energies, 2 runs (3 atoms, 144 k-points): 6 s (bands at 54 k-points) and 8 s (bands at 83 k-points) on 4 vCPUs (AMD EPYC).", "Our DFT code, r²SCAN+SOC single point with band energies (3 atoms, 144 k-points, bands at 54 k-points): 18 s on 4 vCPUs (Intel Xeon).", "Our DFT code, r²SCAN+SOC single point with band energies, 2 runs (3 atoms, 144 k-points): 7 s (bands at 205 k-points) and 8 s (bands at 154 k-points) on 16 vCPUs (Intel Xeon).", "BoltzTraP2, band interpolation and Boltzmann transport (3 atoms, 6 bands, 373 irreducible k-points): 8 s on 4 vCPUs (AMD EPYC).", "BoltzTraP2, band interpolation and search for valleys (3 atoms, 6 bands, 373 irreducible k-points): 4 s on 4 vCPUs (AMD EPYC).", "Together these used 7.8 vCPU-minutes."]}}